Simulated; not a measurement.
{"formula": "SrHo2O4", "space_group": "Pnma", "property": "band gap", "method": {"name": "HSE06, without phonons or spin–orbit coupling", "program": "our DFT code"}, "notes": ["Real 4f levels can lie within the gap, and absorb light below it.", "The remaining notes are on the crystal's structure and ground state.", "Ho is calculated as trivalent, with its 4f electrons held in the core, so their moment and levels are left out. Its PAW file is pslibrary's, regenerated with an added f projector that was set by agreement with VASP."], "structure": {"cell": {"a": 10.026, "b": 3.387, "c": 11.854}, "sites": [["Sr", "4c", 0.2474, 0.25, 0.1499], ["Ho", "4c", 0.0768, 0.25, 0.3881], ["Ho", "4c", 0.0771, 0.25, 0.8898], ["O", "4c", 0.0743, 0.25, 0.5773], ["O", "4c", 0.2887, 0.25, 0.8264], ["O", "4c", 0.3751, 0.25, 0.5198], ["O", "4c", 0.4847, 0.25, 0.2835]], "relaxed_in": "r²SCAN", "starting_structure": "a calculated one from the Materials Project"}, "values": {"band_gap_eV": 5.28, "gap_type": "direct", "valence_top_at": "Γ", "conduction_bottom_at": "Γ", "least_direct_gap_eV": 5.28}, "ground_state": {"method": "r²SCAN", "program": "our DFT code", "energy_above_hull_meV_per_atom": 0, "band_gap_eV": 4.28, "magnetic_order_without_4f_moments": "none"}, "notes_on_the_results": {"on_the_method": {"known_error": "In our tests on crystals other than halides to which it gave 4 to 6 eV, HSE06 missed 14 measured band gaps by 0.4 eV on average, nearly always too narrow, and 28 edges of absorption by as much, either way."}}, "run_times": {"this_property": ["Our DFT code, HSE06 single point with band energies (28 atoms, 12 k-points, bands at 5 k-points): 3.4 min on 16 vCPUs (AMD EPYC)."]}}